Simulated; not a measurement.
{"formula": "BaHfTe3", "space_group": "Pnma", "property": "spin–orbit splittings at the band edges", "method": {"name": "r²SCAN with spin–orbit coupling", "program": "dft", "known_error": "In our tests on 11 semiconductors with no atom heavier than tellurium, r²SCAN's split-off energies were typically 5% under the measured ones (in Carrier and Wei, arXiv:cond-mat/0403409), while its gaps are usually too narrow, and its spin splittings have had only one test against measurement (Sakano et al., arXiv:1205.3005)."}, "notes": ["The bands, and so the gap, were made self-consistent with spin–orbit coupling, with no atom moved.", "The crystal has an inversion, which with time reversal keeps every level twofold, so no band's spins are split.", "Coordinates of k are in the reciprocal axes of the conventional cell.", "The remaining notes are on the crystal's structure and ground state.", "The ground state's band edges weren't searched for again with spin–orbit coupling, so its gap with that may be too wide. The ground state's two gaps alone don't show whether spin–orbit coupling has inverted the bands."], "caution": "Some of these results are doubtful; see the notes after them.", "values": {"r²SCAN_gap_without_the_coupling_eV": 0.18, "r²SCAN_gap_with_the_coupling_eV": 0.09, "valence_top_at": "near k = (0, 0.05, 0)", "conduction_bottom_at": "near k = (0.21, 0, 0)", "valence_spin_splitting_meV": 0, "valence_spin_splitting_coefficient_α_eV_Å": 0, "conduction_spin_splitting_meV": 0, "conduction_spin_splitting_coefficient_α_eV_Å": 0}, "structure": {"cell": {"a": 9.7, "b": 4.279, "c": 16.023}, "sites": [["Ba", "4c", 0.0666, 0.25, 0.1743], ["Hf", "4c", 0.3377, 0.25, 0.9425], ["Te", "4c", 0.2129, 0.25, 0.7855], ["Te", "4c", 0.3356, 0.25, 0.5053], ["Te", "4c", 0.4726, 0.25, 0.1069]], "relaxed_in": "r²SCAN+rVV10", "starting_structure": "a calculated one from the Alexandria database"}, "ground_state": {"method": "r²SCAN+rVV10", "program": "dft", "energy_above_hull_meV_per_atom": 0, "magnetic_order": "none"}, "notes_on_the_results": {"notes": ["In so narrow a gap the coupling may have inverted the bands, which this calculation doesn't check.", "Without the coupling, neither edge is a threefold level that lies clear of the other bands, so no split-off energy is given.", "The remaining notes are on the crystal's structure and ground state.", "In r²SCAN+rVV10, a gap as narrow as this crystal's is often half the real one, or less."]}, "run_times": {"this_property": ["r²SCAN single point, 2 runs (20 atoms): 21 s (16 k-points) and 45 s (60 k-points) on 4 vCPUs (AMD EPYC).", "r²SCAN single point with band energies, 4 runs (20 atoms, 36 k-points): from 17 s (bands at 10 k-points) to 28 s (bands at 60 k-points) on 16 vCPUs (AMD EPYC), summing to 84 s.", "r²SCAN+SOC single point with band energies (20 atoms, 30 k-points, with a search for the band edges over many further k-points): 2.1 min on 16 vCPUs (AMD EPYC).", "Together these used 60 vCPU-minutes."]}}